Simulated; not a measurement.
{"formula": "Y4ScIr5", "space_group": "P4/mmm", "property": "Bader charges", "method": {"name": "r²SCAN, with Bader's analysis of the density", "program": "our DFT code", "known_error": "In our tests on over 100 crystals, our DFT code's and VASP's mean charges of an element differed by 0.01 e in the median, and by about 0.3 e at most, in perchlorates, where our DFT code's match a calculation with all the electrons."}, "notes": ["A Bader charge is not an oxidation state: in a salt it's usually smaller, and in an alloy it also counts how the atoms share the space.", "Our own script averages the atoms' charges, and gives any maximum of the density on a bond between two like atoms of a non-metal or metalloid to those atoms.", "Electrons between the atoms, as in an electride, count as an atom's unless the density has a maximum there.", "The values leave out spin–orbit coupling."], "values": {"mean_charges_e": {"Y": 1.68, "Sc": 1.65, "Ir": -1.68}, "mean_basin_volumes_Å3": {"Y": 13.5, "Sc": 9.8, "Ir": 25.7}}, "structure": {"cell": {"a": 3.324, "c": 17.401}, "sites": [["Y", "2g", 0, 0, 0.1937], ["Y", "2g", 0, 0, 0.3979], ["Sc", "1a", 0, 0, 0], ["Ir", "1d", 0.5, 0.5, 0.5], ["Ir", "2h", 0.5, 0.5, 0.0888], ["Ir", "2h", 0.5, 0.5, 0.2951]], "relaxed_in": "r²SCAN", "starting_structure": "a calculated one from the Alexandria database"}, "ground_state": {"method": "r²SCAN", "program": "our DFT code", "energy_above_hull_meV_per_atom": 18, "magnetic_order": "none"}, "run_times": {"this_property": ["Our DFT code, r²SCAN single point with Bader charges (10 atoms, 484 k-points): 29 s on 4 vCPUs (AMD EPYC)."]}}